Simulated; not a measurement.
{"formula": "Ag2HfF6", "space_group": "P-62m", "property": "point defect", "of": {"defect": "Ag vacancy"}, "method": {"name": "r²SCAN supercell at one k-point, searched from several starting structures in PBEsol, corrected for its size, and set against HSE06's band edges", "program": "VASP 6.6.1, with our DFT code for the band edges and the permittivity, and pydefect 0.10.1 for the correction"}, "notes": ["Charges from +1 to −1 were calculated, in a supercell of 81 atoms whose images lie 10.2 Å apart. There, at one mean-value k-point, away from Γ, VASP relaxed nine defect structures with PBEsol, and then, with r²SCAN, the best at each charge that the defect held. A relaxation stops, often at its first step in the second functional, once it is predicted to gain under 4 meV more in the first or 8 meV in the second, and that gain is counted. One that runs out of steps may have up to 50 meV left. The size correction (after Kumagai and Oba) uses a static permittivity of 7.4 to 13.4 by axis.", "The band edges are HSE06's, by our DFT code, 4.6 eV apart. Aligned by the mean electrostatic potential, HSE06's valence-band top lies 1.08 eV below r²SCAN's, and its conduction-band bottom 0.55 eV above r²SCAN's, whose gap is 2.93 eV with the supercell's settings. These values leave out spin–orbit coupling, which narrows the ground state's gap by 0.21 eV. Unless it is said below, a deep level stays put while those edges move, so its depth changes by that edge's shift.", "The remaining notes are on the crystal's structure and ground state.", "r²SCAN puts Cu's and Ag's filled d levels too high, so such a compound's gap is typically 1 to 2 eV too narrow, and can close.", "With spin–orbit coupling a gap in r²SCAN is usually too narrow, so it needn't be nearer the real one than the gap without."], "caution": "Some of these results are doubtful; see the notes after them.", "values": {"stable_charges": null, "transition_levels": null, "formation_energy_with_fermi_level_at_valence_band_top_eV": null, "formation_energy_with_fermi_level_in_mid_gap_eV": null}, "structure": {"cell": {"a": 6.143, "c": 3.411}, "sites": [["Ag", "2c", "1/3", "2/3", 0], ["Hf", "1b", 0, 0, 0.5], ["F", "3f", 0.2279, 0, 0], ["F", "3g", 0.664, 0, 0.5]], "relaxed_in": "r²SCAN", "starting_structure": "a calculated one, made by putting other elements into a structure from the Materials Project or the Crystallography Open Database and relaxing it with the learned potential PET-OMat"}, "ground_state": {"method": "r²SCAN", "program": "our DFT code", "energy_above_hull_meV_per_atom": 15, "magnetic_order": "none"}, "notes_on_the_results": {"notes": ["The defect's levels aren't settled, since at a charge of +1 a run didn't finish or didn't settle.", "The study goes on without counting those runs of the defect, so none of the numbers below is settled. As the Fermi level rises through the gap, the defect's charge goes from 0 to −1. (0/−1) lies 1.90 eV above the valence-band top and 2.67 eV below the conduction-band bottom: its hole traps itself on a single Ag (one with 7 F neighbours). That comes from the closed shell's own orbital, counted from the band edge, which avoids the self-interaction that spreads such a carrier. This level moves with that edge, so HSE06's shift is no part of its depth.", "At a charge of −1, its 9 nearest F (at first 2.44 to 2.66 Å away) move about 0.1 Å outwards. At a charge of 0 the defect has the trapped hole. 82% of its orbital is on one Ag. The Ag's 7 bonds to F, of 2.44 to 2.63 Å, change by between −0.41 and +0.17 Å. The Ag moves 0.33 Å relative to those neighbours.", "Formation energy, not settled: −0.15 eV with the Fermi level in mid-gap (0.23 eV at the valence-band top and −2.44 eV at the conduction-band bottom), under the conditions of growth that favour the defect most, with a chemical potential, counted from the element at 0 K, of −0.59 eV for Ag, in equilibrium with solid AgF from our own calculations and solid Ag₃F₄ (structure by analogy). Under the conditions that favour it least, it costs 0.28 eV more. Where the energy is below zero, the defect would form until it had moved the Fermi level. These energies put the crystal 7 meV per atom above its competing phases of other formulas, which is within the functional's error, so it is taken as level with them, which narrows the chemical potentials' range or fixes them.", "At a charge of 0 the defect can capture an electron from the conduction-band bottom, which frees 2.67 eV. Its luminescence isn't settled, since its levels aren't, so these numbers are only for information. The atoms then move, by 7.6 amu^½ Å in mass-weighted distance, and give 1.73 eV to phonons, so the emission peaks at 0.95 eV. Of that relaxation, 0.45 eV is the correction for the cell's size, mostly for the ions' polarisation beyond it. The motion and its forces are only those within the cell. By the forces that set off that motion, the phonons' mean energy is 40 meV, and so the Huang–Rhys factor is 43. That makes the band 0.62 eV wide at half its height in the cold, and 0.77 eV at 300 K. The two states' parabolas cross 0.13 eV up, which is the classical barrier to capture without light. Any error in HSE06's gap passes into these energies.", "At a charge of +1 at least one starting structure didn't settle, or rearranged the whole cell, and is left out.", "The remaining notes are on the crystal's structure and ground state.", "The crystal lies 15 meV per atom above another structure of this formula, one built by analogy with a form of K₂HfF₆, in space group C2/c."], "on_the_method": {"known_error": "This sort of defect wasn't checked systematically, but donors' levels deeper than 0.1 eV were 0.4 eV from measured ones on average, and anion vacancies' 0.6 eV; formation energies were 0.5 eV off for Schottky and Frenkel pairs, nearly all in halides, and a like calculation of neutral oxygen vacancies was 0.8 eV off."}}, "run_times": {"this_property": ["Our DFT code, r²SCAN single point (9 atoms, 112 k-points): 7 s on 4 vCPUs (Intel Xeon 6975P-C).", "Our DFT code, HSE06 single point with band energies (9 atoms, 54 k-points, bands at 1 k-point): 14 s on 16 vCPUs (AMD EPYC).", "Our DFT code, r²SCAN single point with band energies (9 atoms, 225 k-points, bands at 4 k-points): 7 s on 4 vCPUs (Intel Xeon 6975P-C).", "Our DFT code, r²SCAN DFPT Γ-point phonons, permittivity and Born charges with their ground state (9 atoms, 112 k-points, further k-points of its own for the field's response): 44 s on 4 vCPUs (AMD EPYC).", "pydefect, finite-size charge corrections, 14 runs: 2 to 3 s each on 4 vCPUs, summing to 34 s.", "Its runs, timed or not, include those on the perfect crystal, and any on an element, but not those behind its hull of competing phases."]}}